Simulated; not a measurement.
{"series": "Wet etching of GeH₃–SnH₃, with 3 further water molecules", "what_changes": "the etchant", "about": "These values are gathered from the members' own records, and the series may have further members that aren't given here. A pair of members is compared in the methods that have both. The methods disagree on it if two put it in opposite orders, each by more than any stated margin, and it's otherwise too close to tell if one is within that margin. Signs are counted likewise. A percentage is null where the mean size is within the margin. Agreement between methods doesn't show that they're right.", "quantities": [{"quantity": "the free-energy barrier at 25 °C, in kJ/mol, as the largest rise from the separate reactants, their complex or an intermediate", "methods_and_checks": ["Each cluster is a free molecule, whose name gives the bond that breaks after a dash, or as atoms 1 and 2 of its SMILES, and one step's rate isn't a film's etch rate. The functionals' values are def2-TZVPD single points by PySCF 2.15.1, in SMD water unless another continuum is named, on B3LYP-D4's structures, which a learned potential proposed, and with B3LYP-D4's vibrations. Any CCSD(T) is Psi4 1.11's DLPNO, with MP2's correction to the basis limit and ωB97M-V's solvation. The separate reactants are the cluster alone, and the etchant with its waters, each at 1 mol/L but for water, which is pure. Every method's barrier is along the path whose top is the lowest found by ωB97M-V, though it may start from a minimum beside that path, and every method's highest free energy is on that same path, which needn't be the lowest by the other methods. These calculations missed their check against measurements. ωB97M-V's barriers are 13 kJ/mol (17%) off on average for molecules in water, and order 49 of 53 clearly different pairs rightly, but its differences are about as far off as the measured ones are large. Against films' etch rates it's 27 kJ/mol (30%) off for Si, Ge and their compounds, and 44 (54%) too low for metals' oxides. It orders only 24 of 35 clear pairs of films rightly, and wrongly makes nitride faster than silica in dilute HF, and Ge slower than Si in H₂O₂.", {"for": ["OH⁻"], "about": "Water's own path also runs in such a bath, so a barrier above water's doesn't mean that this etchant slows the step."}, {"for": ["H₂O₂, as an oxidant", "HO₂⁻, as an oxidant", "peracetic acid, as an oxidant"], "about": "In our oxidations by peroxides, ωB97M-V is on average 14 kJ/mol (about 12% of the barrier) above CCSD(T) at 100 highest saddles whose O–O is over 1.7 Å, by up to 49, but on average level with it at 292 shorter ones. So a barrier with a long O–O is probably too high, and its choice between two mechanisms with unlike O–O lengths is unreliable."}, {"for": ["H₂O₂, as an oxidant", "HO₂⁻, as an oxidant", "peracetic acid, as an oxidant"], "about": "The products' complex is the lowest oxidised form that was found, which may lie further steps beyond the last saddle."}], "members": [{"member": "water", "note": "Direct. Its record lists a doubt.", "ωB97M-V": 140.6, "PBE0-D3(BJ)": 135.4, "r²SCAN-D4": 129.4, "LC-ωPBE-D3(BJ)": 151.0, "CCSD(T)": 149.1, "ωB97M-V in C-PCM": 148.6}, {"member": "OH⁻", "note": "Direct.", "ωB97M-V": 106.2, "PBE0-D3(BJ)": 102.6, "r²SCAN-D4": 88.9, "LC-ωPBE-D3(BJ)": 112.4, "CCSD(T)": 108.2, "ωB97M-V in C-PCM": 91.9}, {"member": "HF", "note": "Direct.", "ωB97M-V": 143.5, "PBE0-D3(BJ)": 141.7, "r²SCAN-D4": 132.8, "LC-ωPBE-D3(BJ)": 154.4, "CCSD(T)": 158.9, "ωB97M-V in C-PCM": 154.3}, {"member": "F⁻", "note": "Direct.", "ωB97M-V": 145.7, "PBE0-D3(BJ)": 146.1, "r²SCAN-D4": 131.4, "LC-ωPBE-D3(BJ)": 155.5, "CCSD(T)": 161.1, "ωB97M-V in C-PCM": 131.4}, {"member": "HF₂⁻", "note": "Direct.", "ωB97M-V": 133.6, "PBE0-D3(BJ)": 137.8, "r²SCAN-D4": 123.4, "LC-ωPBE-D3(BJ)": 151.5, "ωB97M-V in C-PCM": 129.2}, {"member": "H₂O₂, as an oxidant", "note": "Oxidation in one step.", "ωB97M-V": 157.9, "PBE0-D3(BJ)": 148.1, "r²SCAN-D4": 119.5, "LC-ωPBE-D3(BJ)": 180.2, "ωB97M-V in C-PCM": 159.0}, {"member": "HO₂⁻, as an oxidant", "note": "Oxidation in one step.", "ωB97M-V": 120.9, "PBE0-D3(BJ)": 109.5, "r²SCAN-D4": 77.6, "LC-ωPBE-D3(BJ)": 149.4, "ωB97M-V in C-PCM": 109.5}, {"member": "peracetic acid, as an oxidant", "note": "Oxidation in one step. Its record lists a doubt.", "ωB97M-V": 139.0, "PBE0-D3(BJ)": 117.9, "r²SCAN-D4": 80.6, "LC-ωPBE-D3(BJ)": 163.6, "ωB97M-V in C-PCM": 148.2}], "agreement": {"margin": 4.0, "all methods": {"on_each_member's_sign": {"agree": 8, "disagree": 0}, "on_each_pair's_order": {"agree": 9, "disagree": 11, "too_close_to_tell": 8}}, "PBE0-D3(BJ) against ωB97M-V": {"on_each_member's_sign": {"agree": 8, "disagree": 0}, "on_each_pair's_order": {"agree": 21, "disagree": 1, "too_close_to_tell": 6}, "mean_difference": -6.04, "mean_absolute_difference_as_percent_of_the_mean_size": 5.3, "mean_absolute_difference_in_changes_between_members_as_percent_of_their_mean_size": 50.6}, "r²SCAN-D4 against ωB97M-V": {"on_each_member's_sign": {"agree": 8, "disagree": 0}, "on_each_pair's_order": {"agree": 16, "disagree": 6, "too_close_to_tell": 6}, "mean_difference": -25.5, "mean_absolute_difference_as_percent_of_the_mean_size": 18.7, "mean_absolute_difference_in_changes_between_members_as_percent_of_their_mean_size": 113.1}, "LC-ωPBE-D3(BJ) against ωB97M-V": {"on_each_member's_sign": {"agree": 8, "disagree": 0}, "on_each_pair's_order": {"agree": 18, "disagree": 2, "too_close_to_tell": 8}, "mean_difference": 16.3, "mean_absolute_difference_as_percent_of_the_mean_size": 12.0, "mean_absolute_difference_in_changes_between_members_as_percent_of_their_mean_size": 52.7}, "ωB97M-V in C-PCM against ωB97M-V": {"on_each_member's_sign": {"agree": 8, "disagree": 0}, "on_each_pair's_order": {"agree": 22, "disagree": 2, "too_close_to_tell": 4}, "mean_difference": -1.91, "mean_absolute_difference_as_percent_of_the_mean_size": 6.8, "mean_absolute_difference_in_changes_between_members_as_percent_of_their_mean_size": 69.0}, "CCSD(T) against ωB97M-V": {"on_each_member's_sign": {"agree": 4, "disagree": 0}, "on_each_pair's_order": {"agree": 4, "disagree": 0, "too_close_to_tell": 2}, "mean_difference": 10.3, "mean_absolute_difference_as_percent_of_the_mean_size": 7.7, "mean_absolute_difference_in_changes_between_members_as_percent_of_their_mean_size": 38.8}}}, {"quantity": "the path's highest free energy above the separate reactants at 25 °C, in kJ/mol", "methods_and_checks": ["Each cluster is a free molecule, whose name gives the bond that breaks after a dash, or as atoms 1 and 2 of its SMILES, and one step's rate isn't a film's etch rate. The functionals' values are def2-TZVPD single points by PySCF 2.15.1, in SMD water unless another continuum is named, on B3LYP-D4's structures, which a learned potential proposed, and with B3LYP-D4's vibrations. Any CCSD(T) is Psi4 1.11's DLPNO, with MP2's correction to the basis limit and ωB97M-V's solvation. The separate reactants are the cluster alone, and the etchant with its waters, each at 1 mol/L but for water, which is pure. Every method's barrier is along the path whose top is the lowest found by ωB97M-V, though it may start from a minimum beside that path, and every method's highest free energy is on that same path, which needn't be the lowest by the other methods. These calculations missed their check against measurements. ωB97M-V's barriers are 13 kJ/mol (17%) off on average for molecules in water, and order 49 of 53 clearly different pairs rightly, but its differences are about as far off as the measured ones are large. Against films' etch rates it's 27 kJ/mol (30%) off for Si, Ge and their compounds, and 44 (54%) too low for metals' oxides. It orders only 24 of 35 clear pairs of films rightly, and wrongly makes nitride faster than silica in dilute HF, and Ge slower than Si in H₂O₂.", {"for": ["OH⁻"], "about": "Water's own path also runs in such a bath, so a barrier above water's doesn't mean that this etchant slows the step."}, {"for": ["H₂O₂, as an oxidant", "HO₂⁻, as an oxidant", "peracetic acid, as an oxidant"], "about": "In our oxidations by peroxides, ωB97M-V is on average 14 kJ/mol (about 12% of the barrier) above CCSD(T) at 100 highest saddles whose O–O is over 1.7 Å, by up to 49, but on average level with it at 292 shorter ones. So a barrier with a long O–O is probably too high, and its choice between two mechanisms with unlike O–O lengths is unreliable."}, {"for": ["H₂O₂, as an oxidant", "HO₂⁻, as an oxidant", "peracetic acid, as an oxidant"], "about": "The products' complex is the lowest oxidised form that was found, which may lie further steps beyond the last saddle."}], "members": [{"member": "water", "ωB97M-V": 140.6, "PBE0-D3(BJ)": 135.4, "r²SCAN-D4": 129.4, "LC-ωPBE-D3(BJ)": 151.0, "CCSD(T)": 149.1, "ωB97M-V in C-PCM": 148.6}, {"member": "OH⁻", "ωB97M-V": 106.2, "PBE0-D3(BJ)": 102.6, "r²SCAN-D4": 88.9, "LC-ωPBE-D3(BJ)": 112.4, "CCSD(T)": 108.2, "ωB97M-V in C-PCM": 91.9}, {"member": "HF", "ωB97M-V": 143.5, "PBE0-D3(BJ)": 141.7, "r²SCAN-D4": 132.8, "LC-ωPBE-D3(BJ)": 154.4, "CCSD(T)": 158.9, "ωB97M-V in C-PCM": 154.3}, {"member": "F⁻", "ωB97M-V": 145.7, "PBE0-D3(BJ)": 146.1, "r²SCAN-D4": 131.4, "LC-ωPBE-D3(BJ)": 155.5, "CCSD(T)": 161.1, "ωB97M-V in C-PCM": 131.4}, {"member": "HF₂⁻", "ωB97M-V": 133.6, "PBE0-D3(BJ)": 137.8, "r²SCAN-D4": 123.4, "LC-ωPBE-D3(BJ)": 151.5, "ωB97M-V in C-PCM": 129.2}, {"member": "H₂O₂, as an oxidant", "ωB97M-V": 157.9, "PBE0-D3(BJ)": 148.1, "r²SCAN-D4": 119.5, "LC-ωPBE-D3(BJ)": 180.2, "ωB97M-V in C-PCM": 159.0}, {"member": "HO₂⁻, as an oxidant", "ωB97M-V": 120.9, "PBE0-D3(BJ)": 109.5, "r²SCAN-D4": 77.6, "LC-ωPBE-D3(BJ)": 149.4, "ωB97M-V in C-PCM": 109.5}, {"member": "peracetic acid, as an oxidant", "ωB97M-V": 139.0, "PBE0-D3(BJ)": 117.9, "r²SCAN-D4": 80.6, "LC-ωPBE-D3(BJ)": 163.6, "ωB97M-V in C-PCM": 148.2}], "agreement": {"margin": 4.0, "all methods": {"on_each_member's_sign": {"agree": 8, "disagree": 0}, "on_each_pair's_order": {"agree": 9, "disagree": 11, "too_close_to_tell": 8}}, "PBE0-D3(BJ) against ωB97M-V": {"on_each_member's_sign": {"agree": 8, "disagree": 0}, "on_each_pair's_order": {"agree": 21, "disagree": 1, "too_close_to_tell": 6}, "mean_difference": -6.04, "mean_absolute_difference_as_percent_of_the_mean_size": 5.3, "mean_absolute_difference_in_changes_between_members_as_percent_of_their_mean_size": 50.6}, "r²SCAN-D4 against ωB97M-V": {"on_each_member's_sign": {"agree": 8, "disagree": 0}, "on_each_pair's_order": {"agree": 16, "disagree": 6, "too_close_to_tell": 6}, "mean_difference": -25.5, "mean_absolute_difference_as_percent_of_the_mean_size": 18.7, "mean_absolute_difference_in_changes_between_members_as_percent_of_their_mean_size": 113.1}, "LC-ωPBE-D3(BJ) against ωB97M-V": {"on_each_member's_sign": {"agree": 8, "disagree": 0}, "on_each_pair's_order": {"agree": 18, "disagree": 2, "too_close_to_tell": 8}, "mean_difference": 16.3, "mean_absolute_difference_as_percent_of_the_mean_size": 12.0, "mean_absolute_difference_in_changes_between_members_as_percent_of_their_mean_size": 52.7}, "ωB97M-V in C-PCM against ωB97M-V": {"on_each_member's_sign": {"agree": 8, "disagree": 0}, "on_each_pair's_order": {"agree": 22, "disagree": 2, "too_close_to_tell": 4}, "mean_difference": -1.91, "mean_absolute_difference_as_percent_of_the_mean_size": 6.8, "mean_absolute_difference_in_changes_between_members_as_percent_of_their_mean_size": 69.0}, "CCSD(T) against ωB97M-V": {"on_each_member's_sign": {"agree": 4, "disagree": 0}, "on_each_pair's_order": {"agree": 4, "disagree": 0, "too_close_to_tell": 2}, "mean_difference": 10.3, "mean_absolute_difference_as_percent_of_the_mean_size": 7.7, "mean_absolute_difference_in_changes_between_members_as_percent_of_their_mean_size": 38.8}}}, {"quantity": "the free energy of the whole reaction with the neutral reagent, between separate molecules with no explicit water at 25 °C, in kJ/mol", "methods_and_checks": ["Each cluster is a free molecule, whose name gives the bond that breaks after a dash, or as atoms 1 and 2 of its SMILES, and one step's rate isn't a film's etch rate. The functionals' values are def2-TZVPD single points by PySCF 2.15.1, in SMD water unless another continuum is named, on B3LYP-D4's structures, which a learned potential proposed, and with B3LYP-D4's vibrations. Any CCSD(T) is Psi4 1.11's DLPNO, with MP2's correction to the basis limit and ωB97M-V's solvation. The separate reactants are the cluster alone, and the etchant with its waters, each at 1 mol/L but for water, which is pure.", "Against eight measured equilibria, ωB97M-V's net reactions are 28 kJ/mol (109%) too favourable for the four in which HF replaces a borate's OH, and 6 (47%) off on average for the rest.", {"for": ["HF"], "about": "Against the NBS tables (Wagman et al., J. Phys. Chem. Ref. Data 11, Suppl. 2, 1982), ωB97M-V in SMD hydrates a lone HF 14 kJ/mol (43%) too weakly, and a water 4 kJ/mol (16%) too strongly, which by itself makes the side with HF too high."}], "members": [{"member": "water", "ωB97M-V": 16.8, "PBE0-D3(BJ)": 28.8, "r²SCAN-D4": 19.7, "LC-ωPBE-D3(BJ)": 19.4, "CCSD(T)": 24.6, "ωB97M-V in C-PCM": 17.3}, {"member": "HF", "ωB97M-V": -15.0, "PBE0-D3(BJ)": -0.6, "r²SCAN-D4": -12.2, "LC-ωPBE-D3(BJ)": -12.1, "CCSD(T)": -3.2, "ωB97M-V in C-PCM": -10.6}, {"member": "H₂O₂, as an oxidant", "ωB97M-V": -330.3, "PBE0-D3(BJ)": -314.0, "r²SCAN-D4": -325.9, "LC-ωPBE-D3(BJ)": -330.4, "CCSD(T)": -341.9, "ωB97M-V in C-PCM": -322.1}, {"member": "peracetic acid, as an oxidant", "ωB97M-V": -333.7, "PBE0-D3(BJ)": -315.0, "r²SCAN-D4": -319.8, "LC-ωPBE-D3(BJ)": -334.8, "CCSD(T)": -342.5, "ωB97M-V in C-PCM": -323.5}], "agreement": {"margin": 4.0, "all methods": {"on_each_member's_sign": {"agree": 3, "disagree": 0, "too_close_to_tell": 1}, "on_each_pair's_order": {"agree": 5, "disagree": 1}}, "PBE0-D3(BJ) against ωB97M-V": {"on_each_member's_sign": {"agree": 3, "disagree": 0, "too_close_to_tell": 1}, "on_each_pair's_order": {"agree": 5, "disagree": 0, "too_close_to_tell": 1}, "mean_difference": 15.3, "mean_absolute_difference_as_percent_of_the_mean_size": 8.8, "mean_absolute_difference_in_changes_between_members_as_percent_of_their_mean_size": 1.6}, "r²SCAN-D4 against ωB97M-V": {"on_each_member's_sign": {"agree": 4, "disagree": 0}, "on_each_pair's_order": {"agree": 5, "disagree": 0, "too_close_to_tell": 1}, "mean_difference": 6.0, "mean_absolute_difference_as_percent_of_the_mean_size": 3.4, "mean_absolute_difference_in_changes_between_members_as_percent_of_their_mean_size": 2.5}, "LC-ωPBE-D3(BJ) against ωB97M-V": {"on_each_member's_sign": {"agree": 4, "disagree": 0}, "on_each_pair's_order": {"agree": 5, "disagree": 0, "too_close_to_tell": 1}, "mean_difference": 1.08, "mean_absolute_difference_as_percent_of_the_mean_size": 1.0, "mean_absolute_difference_in_changes_between_members_as_percent_of_their_mean_size": 1.1}, "CCSD(T) against ωB97M-V": {"on_each_member's_sign": {"agree": 3, "disagree": 0, "too_close_to_tell": 1}, "on_each_pair's_order": {"agree": 5, "disagree": 0, "too_close_to_tell": 1}, "mean_difference": -0.2, "mean_absolute_difference_as_percent_of_the_mean_size": 5.7, "mean_absolute_difference_in_changes_between_members_as_percent_of_their_mean_size": 6.4}, "ωB97M-V in C-PCM against ωB97M-V": {"on_each_member's_sign": {"agree": 4, "disagree": 0}, "on_each_pair's_order": {"agree": 5, "disagree": 0, "too_close_to_tell": 1}, "mean_difference": 5.82, "mean_absolute_difference_as_percent_of_the_mean_size": 3.3, "mean_absolute_difference_in_changes_between_members_as_percent_of_their_mean_size": 2.4}}}]}